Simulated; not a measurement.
{"formula": "ScNiRuSi2", "space_group": "I-4m2", "property": "relaxed structure and formation energy", "method": {"name": "r²SCAN", "program": "dft", "known_error": "On alloys and other crystals with few anions or none in our tests, it missed measured formation enthalpies by 0.05 eV per atom and volumes by 1.5% on average. Its competing phases and elements may have used any of our builds. Put on one zero, their energies agreed within 0.13 meV per atom in nine of ten, but about one magnetic run in fifty ended in another state."}, "notes": ["A learned potential took the relaxation's first steps, and DFT finished it. No distortion of lower symmetry was looked for, except any that an order of spins or orbitals brings, so the crystal may be unstable against one.", "The hull is built from a list of measured and predicted phases of these elements, in the same method. Most of those were relaxed by a learned potential and then loosely by DFT, which in a few left the potential's cell as it was.", "In our tests the cohesive energies of 22 transition metals missed by 0.4 eV per atom on average, and a compound carries its elements' errors in proportion.", "The states at the Fermi level are averaged over about 0.1 eV.", "Our list of phases has no other structure of this formula, so none was compared."], "values": {"formation_energy_eV_per_atom": -0.831, "energy_above_hull_meV_per_atom": 32, "cohesive_energy_eV_per_atom": 5.69, "band_gap_eV": 0.0, "states_at_fermi_level_per_eV_per_atom": 0.47, "unenhanced_sommerfeld_coefficient_mJ_per_K2_per_mol_of_atoms": 1.1, "density_g_per_cm3": 5.93, "volume_Å3_per_atom": 14.61, "magnetic_order": "none", "dimensions_of_bonding": 3, "is_polar": false, "nearest_neighbours_Å": {"Ni–Si": 2.31, "Ru–Si": 2.31, "Sc–Si": 2.97}, "neighbours": {"Sc": "8 Si at 2.97 Å, 4 Ni at 3.12 Å and 4 Ru at 3.12 Å", "Ni": "4 Si at 2.31 Å, 4 Ru at 2.73 Å and 4 Sc at 3.12 Å [distorted cuboctahedron]", "Ru": "4 Si at 2.31 Å, 4 Ni at 2.73 Å and 4 Sc at 3.12 Å [distorted cuboctahedron]", "Si": "2 Ni at 2.31 Å, 2 Ru at 2.31 Å, 1 Si at 2.36 Å and 4 Sc at 2.97 Å"}, "shortest_distances_of_other_pairs_Å": {"Sc–Sc": 3.86, "Ni–Ni": 3.86, "Ru–Ru": 3.86}, "lowest_mixture_of_other_formulas": [{"formula": "Sc2Ru3Si4", "space_group": "C2/c", "share_of_atoms": 0.6, "formation_energy_eV_per_atom": -0.931}, {"formula": "Sc6Ni18Si11", "space_group": "Immm", "share_of_atoms": 0.292, "formation_energy_eV_per_atom": -0.768, "structure_is_from": "the Materials Project"}, {"formula": "ScNi2Si2", "space_group": "I4/mmm", "share_of_atoms": 0.062, "formation_energy_eV_per_atom": -0.806, "structure_is_from": "the Materials Project"}, {"formula": "ScNi6Si4", "space_group": "P-6m2", "share_of_atoms": 0.046, "formation_energy_eV_per_atom": -0.673, "structure_is_from": "Alexandria"}], "energy_above_that_mixture_meV_per_atom": 32}, "structure": {"cell": {"a": 3.86, "c": 9.806}, "sites": [["Sc", "2a", 0, 0, 0], ["Ni", "2c", 0, 0.5, 0.25], ["Ru", "2d", 0, 0.5, 0.75], ["Si", "4e", 0, 0, 0.3798]], "relaxed_in": "r²SCAN", "before_relaxation": {"source": "a calculated one from the Alexandria database", "space_group": "I-4m2", "cell": {"a": 3.888, "c": 9.858}, "sites": [["Sc", "2a", 0, 0, 0], ["Ni", "2c", 0, 0.5, 0.25], ["Ru", "2d", 0, 0.5, 0.75], ["Si", "4e", 0, 0, 0.3802]]}}, "notes_on_the_results": {"notes": ["The formation energy is relative to hcp Sc (ferromagnetic in r²SCAN, unlike the real metal; the moments lower that metal by about 40 meV per Sc atom), ferromagnetic fcc Ni, hcp Ru and diamond Si.", "No lower state came from starting with parallel or opposed spins."]}, "run_times": {"relaxation_and_ground_state": ["The learned potential PET-OMat, first guess at the structure, which DFT may not use (5 atoms): 7 s on 4 vCPUs (Intel Xeon).", "r²SCAN single point, 9 runs: from 7 s (5 atoms, 147 k-points, spin-polarised) to 22 s (10 atoms, 256 k-points, spin-polarised, light settings) on 4 vCPUs (AMD EPYC), summing to 2.0 min.", "r²SCAN single point (10 atoms, 288 k-points, spin-polarised, light settings): 15 s on 16 vCPUs (AMD EPYC).", "r²SCAN relaxation (5 atoms, 512 k-points, 5 steps): 11 s on 4 vCPUs (AMD EPYC).", "r²SCAN single point with band energies (5 atoms, 576 k-points, bands at 284 k-points): 17 s on 4 vCPUs (AMD EPYC).", "Together these used 14 vCPU-minutes."]}}